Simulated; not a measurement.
{"formula": "Cs6TeI2Br2", "space_group": "C2/m", "property": "electric field gradients and quadrupole couplings", "method": {"name": "r²SCAN+rVV10", "program": "dft", "known_error": "In our tests on 74 crystals, 83 quadrupole couplings of various elements lay typically 10% from the measured ones, and within 25% four times in five, though small ones can be far off."}, "notes": ["The gradients are for atoms at rest. Vzz is the tensor's principal value of largest size. A coupling is the size of eQVzz/h, for the isotope's tabulated quadrupole moment Q (Stone, IAEA, INDC(NDS)-0833, 2021). A site's number counts its element's sites in the structure's order.", "Spin–orbit coupling is left out, which can move the gradients at and beside Te and I. In our tests it moved some heavy elements' by next to nothing, and Bi's in Bi₂Se₃ by over half.", "The remaining notes are on the crystal's structure and ground state.", "The gap in r²SCAN+rVV10 is typically 20 to 30% too narrow, by our tests.", "With spin–orbit coupling a gap in r²SCAN+rVV10 is usually too narrow, so it needn't be nearer the real one than the gap without."], "caution": "Some of these results are doubtful; see the notes after them.", "structure": {"cell": {"a": 9.069, "b": 16.132, "c": 9.333, "beta": 109.27}, "sites": [["Cs", "4i", 0.2492, 0, 0.7666], ["Cs", "8j", 0.2312, 0.1755, 0.2176], ["Te", "2a", 0, 0, 0], ["I", "4h", 0, 0.1701, 0.5], ["Br", "4g", 0, 0.3404, 0]], "relaxed_in": "r²SCAN+rVV10", "starting_structure": "a calculated one from the Alexandria database"}, "values": {"sites": {"Cs1": {"Vzz_1e21_V_per_m2": 2.67, "asymmetry": 0.21, "isotope": "133Cs", "quadrupole_coupling_size_MHz": 0.221, "highest_NQR_line_MHz": 0.047}, "Cs2": {"Vzz_1e21_V_per_m2": 7.69, "asymmetry": 0.97, "isotope": "133Cs", "quadrupole_coupling_size_MHz": 0.638, "highest_NQR_line_MHz": 0.123}, "Te": {"Vzz_1e21_V_per_m2": 3.88, "asymmetry": 0.03}, "I": {"Vzz_1e21_V_per_m2": -1.21, "asymmetry": 0.23, "isotope": "127I", "quadrupole_coupling_size_MHz": 20.1, "highest_NQR_line_MHz": 5.96}, "Br": {"Vzz_1e21_V_per_m2": 0.99, "asymmetry": 0.65, "Vzz_axis": "along c", "isotope": "79Br", "quadrupole_coupling_size_MHz": 7.4, "highest_NQR_line_MHz": 3.95}}}, "ground_state": {"method": "r²SCAN+rVV10", "program": "dft", "energy_above_hull_meV_per_atom": 97, "magnetic_order": "none"}, "notes_on_the_results": {"notes": ["By Löwdin's projections, Br's p orbital along the axis of Vzz holds 1.83 electrons, and the two across it 1.82 each on average. These counts move charge from anions to cations, so they compare only between sites with like neighbours, and to about 0.03 electron. In our tests an imbalance of under 0.2 electron followed the gradient poorly.", "Where the asymmetry is near 1, Vzz's sign and axis say little."]}, "run_times": {"this_property": ["r²SCAN+rVV10 single point with electric field gradients (11 atoms, 4×4×4 k-mesh): 22 s on 16 vCPUs (Intel Xeon).", "r²SCAN+rVV10 single point (11 atoms, 4×4×4 k-mesh): 27 s on 16 vCPUs (Intel Xeon).", "Together these used 13 vCPU-minutes."]}}